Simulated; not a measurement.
{"formula": "Hg2SeS", "space_group": "P3m1", "property": "relaxed structure and formation energy", "method": {"name": "r²SCAN+rVV10", "program": "our DFT code", "known_error": "On compounds with a large volume per atom in our tests, it missed measured formation enthalpies by 0.06 eV per atom and volumes by 1.7% on average. Its competing phases and elements may have used any of our builds. Put on one zero, their energies agreed within 0.13 meV per atom in nine of ten, but about one magnetic run in fifty ended in another state."}, "notes": ["A learned potential took the relaxation's first steps, and DFT finished it. No distortion of lower symmetry was looked for, except any that an order of spins or orbitals brings, so the crystal may be unstable against one.", "The values with spin–orbit coupling rest on a further run, with no atom moved. All the others leave it out. In our tests on six compounds, our DFT code and VASP differed by 0.01 eV per atom on average in the coupling's effect on the formation energy.", "The hull is built from a list of measured and predicted phases of these elements, in the same method. Most of those were relaxed by a learned potential and then loosely by DFT, which in a few left the potential's cell as it was.", "A label such as Hg1 counts that element's sites, in the structure's order.", "The formation energy is relative to solid Hg, trigonal Se and orthorhombic S₈."], "caution": "Some of these results are doubtful; see the notes after them.", "values": {"formation_energy_eV_per_atom": -0.204, "energy_above_hull_meV_per_atom": 43, "cohesive_energy_eV_per_atom": 2.02, "band_gap_eV": 0.0, "states_at_fermi_level_per_eV_per_atom": 0.008, "unenhanced_sommerfeld_coefficient_mJ_per_K2_per_mol_of_atoms": 0.018, "density_g_per_cm3": 7.79, "volume_Å3_per_atom": 27.28, "magnetic_order": "none", "formation_energy_with_spin_orbit_eV_per_atom": -0.216, "band_gap_with_spin_orbit_eV": 0.0, "states_at_fermi_level_with_spin_orbit_per_eV_per_atom": 0.0, "dimensions_of_bonding": 3, "is_polar": true, "nearest_neighbours_Å": {"Hg–S": 2.55, "Hg–Se": 2.64}, "neighbours": {"Hg1": "3 S at 2.58 Å and 1 Se at 2.67 Å [HgS₃Se tetrahedron]", "Hg2": "1 S at 2.55 Å and 3 Se at 2.64 Å [HgSSe₃ tetrahedron]", "Se": "4 Hg (3 at 2.64 and 1 at 2.67 Å)", "S": "4 Hg (1 at 2.55 and 3 at 2.58 Å)"}, "lowest_mixture_of_other_formulas": [{"formula": "HgS", "space_group": "P3_221", "share_of_atoms": 0.5, "formation_energy_eV_per_atom": -0.242, "structure_is_from": "the Materials Project"}, {"formula": "HgSe", "space_group": "P3_221", "share_of_atoms": 0.5, "formation_energy_eV_per_atom": -0.254, "structure_is_from": "the Materials Project"}], "energy_above_that_mixture_meV_per_atom": 43}, "structure": {"cell": {"a": 4.251, "c": 6.971}, "sites": [["Hg", "1a", 0, 0, 0], ["Hg", "1b", "1/3", "2/3", 0.4777], ["Se", "1a", 0, 0, 0.6174], ["S", "1b", "1/3", "2/3", 0.1117]], "relaxed_in": "r²SCAN+rVV10", "before_relaxation": {"source": "a calculated one from the Alexandria database", "space_group": "P3m1", "cell": {"a": 4.331, "c": 7.1}, "sites": [["Hg", "1a", 0, 0, 0], ["Hg", "1b", "1/3", "2/3", 0.4788], ["Se", "1a", 0, 0, 0.6173], ["S", "1b", "1/3", "2/3", 0.1128]]}}, "notes_on_the_results": {"notes": ["The states at the Fermi level are averaged over about 0.1 eV. The mesh of k-points doesn't resolve so few, so they and the Sommerfeld coefficient are only rough.", "Through its 1 Se and 3 S, Hg1 shares corners with 12 Hg (Hg–S/Se–Hg 108 to 112°). Through its 3 Se and 1 S, Hg2 shares corners with 12 Hg (Hg–S/Se–Hg 107 to 112°).", "Another structure of this formula, one from the Materials Project in space group P-4m2, lies 5 meV per atom below the crystal. That structure has a formation energy of −0.210 eV per atom and 27.3 Å³ per atom, and is listed with 4 atoms in its primitive cell. On its own mesh of k-points, that structure's gap is zero in r²SCAN+rVV10.", "The HgSe in the mixture lies 24 meV per atom below its usual form, which is in space group F-43m (COD 9000047).", "No lower state came from starting with parallel spins.", "Any gap is under 0.05 eV, as the valence and conduction bands touch or nearly do.", "With spin–orbit coupling any gap is at most 0.03 eV.", "Its bands, in r²SCAN+rVV10, touch or overlap only slightly, and that functional can close a real gap."]}, "run_times": {"relaxation_and_ground_state": ["The learned potential PET-MAD, first guess at the structure, which DFT may not use (4 atoms): 10 s on 4 vCPUs (AMD EPYC).", "Our DFT code, r²SCAN+rVV10 single point, 4 runs (4 atoms): from 7 s (320 k-points, light settings) to 22 s (108 k-points, spin-polarised) on 4 vCPUs (AMD EPYC), summing to 51 s.", "Our DFT code, r²SCAN+rVV10 relaxation (4 atoms, 450 k-points, 4 steps): 15 s on 4 vCPUs (AMD EPYC).", "Our DFT code, r²SCAN+rVV10 relaxation (4 atoms, 2,304 k-points, 3 steps): 17 s on 16 vCPUs (AMD EPYC).", "Our DFT code, r²SCAN+rVV10 single point with band energies, 2 runs (4 atoms, 450 k-points): 12 s (bands at 3 k-points) and 24 s (bands at 231 k-points) on 4 vCPUs (AMD EPYC).", "Our DFT code, r²SCAN+rVV10 single point with band energies (4 atoms, 450 k-points, bands at 823 k-points): 12 s on 16 vCPUs (AMD EPYC).", "Our DFT code, r²SCAN+rVV10 single point with density of states (4 atoms, 1,728 k-points): 11 s on 16 vCPUs (AMD EPYC).", "Our DFT code, r²SCAN+rVV10+SOC single point with density of states (4 atoms, 1,728 k-points): 46 s on 16 vCPUs (AMD EPYC).", "Our DFT code, r²SCAN+rVV10+SOC single point with band energies (4 atoms, 1,728 k-points, bands at 8 k-points): 24 s on 16 vCPUs (AMD EPYC).", "Together these used 37 vCPU-minutes."]}}